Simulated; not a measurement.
{"formula": "Ba4Nb2O9", "space_group": "P6_3/m", "property": "surface energy and band edges", "of": {"face": "(0 0 0 1)", "termination": "half a plane of Ba, with 3 O at 1.80 Å beneath it as cut"}, "method": {"name": "r²SCAN on a slab, with HSE06 for the band edges that are marked so", "program": "dft", "known_error": "In our tests on ten faces, ionisation energies were on average 0.4 eV off in HSE06 and 0.8 in r²SCAN, and up to 1.1 and 1.7 too low (MgO), and seven faces' affinities 0.3 and 0.4 eV off on average, and up to 0.9 and 1.2; the surface energy is untested."}, "notes": ["The cut leaves half of one plane on each side, and a face that ends in a whole plane can have very different values.", "The cut breaks 9.3 Ba–O (2.63 Å) bonds per nm², for the two new faces together.", "The slab is bare and stoichiometric. A learned potential (PET-OMat) chose its cut and starting positions, from which r²SCAN relaxed it, with its middle held. A reconstruction may have been missed.", "The remaining notes are on the crystal's structure and ground state.", "In a wide-gap oxide of Ti, V, Nb, Ta, Mo or W, the gap in r²SCAN is typically 0 to 15% below the measured edge of absorption, by our tests."], "values": {"surface_energy_J_per_m2": 0.64, "ionisation_energy_eV": 3.48, "electron_affinity_eV": -0.65, "ionisation_energy_hse06_eV": 4.15, "electron_affinity_hse06_eV": -1.0, "tensile_surface_stress_averaged_over_directions_N_per_m": 0.3, "outer_atoms_move_out_from_slab_middle_A": {"Ba": -0.31}}, "structure": {"cell": {"a": 6.09, "c": 16.548}, "sites": [["Ba", "2a", 0, 0, 0.25], ["Ba", "2b", 0, 0, 0], ["Ba", "4f", "1/3", "2/3", 0.1352], ["Nb", "4f", "1/3", "2/3", 0.6591], ["O", "6h", 0.4731, 0.0431, 0.25], ["O", "12i", 0.1102, 0.3554, 0.6088]], "relaxed_in": "r²SCAN", "starting_structure": "a calculated one from the Materials Project", "slab": {"atoms": 120, "thickness_A": 33.1, "surface_cell": {"a": 6.09, "b": 10.55, "gamma": 90.0}}}, "ground_state": {"method": "r²SCAN", "program": "dft", "energy_above_hull_meV_per_atom": 0, "magnetic_order": "none"}, "notes_on_the_results": {"notes": ["The slab's lowest empty level lies 1.1 eV below the crystal's conduction band. It isn't counted as a state of the face, since it is bound by under 0.7 eV, if at all, and so probably spreads into the vacuum."]}, "run_times": {"this_property": ["The learned potential PET-OMat, first guess at the structure, which DFT may not use (30 atoms): 9 s on 4 vCPUs (AMD EPYC).", "The learned potential PET-OMat, screening and relaxations of candidate slabs, 4 runs: from 2.5 min (at most 128 atoms, 1 face) to 17 min (at most 128 atoms, 11 faces) on 16 vCPUs, summing to 32 min.", "r²SCAN relaxation in a fixed cell, 6 runs (cell with vacuum): from 3.1 min (60 atoms, 3 k-points, 8 steps) to 51 min (180 atoms, 3 k-points, 12 steps) on 16 vCPUs, summing to 1.7 h.", "r²SCAN single point, 9 runs: from 23 s (60 atoms, 16 k-points) to 11 min (180 atoms, 4 k-points, cell with vacuum) on 16 vCPUs, summing to 24 min.", "r²SCAN single point, 3 runs: from 38 s (30 atoms, 40 k-points) to 79 s (60 atoms, 2 k-points, cell with vacuum) on 4 vCPUs, summing to 2.6 min.", "r²SCAN single point with band energies, 3 runs (cell with vacuum): from 5.2 min (90 atoms, 8 k-points, bands at 14 k-points) to 30 min (180 atoms, 4 k-points, bands at 11 k-points) on 16 vCPUs (AMD EPYC), summing to 43 min.", "r²SCAN single point with band energies, 2 runs (30 atoms, bands at 1 k-point): 25 s (18 k-points) and 32 s (32 k-points) on 4 vCPUs (Intel Xeon).", "HSE06 single point with band energies (30 atoms, 18 k-points, bands at 1 k-point): 96 s on 16 vCPUs (AMD EPYC).", "HSE06 single point (120 atoms, 2 k-points, cell with vacuum): 60 min on 32 vCPUs (AMD EPYC).", "HSE06 single point, 2 runs (60 atoms, cell with vacuum): 13 min (2 k-points) and 29 min (4 k-points) on 16 vCPUs.", "Together these used 97 vCPU-hours.", "These runs were for 3 cuts of its faces together."]}}